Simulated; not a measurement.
{"formula": "AgAlSe2", "space_group": "I-42d", "property": "infrared spectrum", "method": {"name": "r²SCAN, from the harmonic vibrations at Γ and the Born charges", "program": "dft", "known_error": "In our tests of r²SCAN on 200 measured infrared and Raman lines of 41 crystals, half of the frequencies were within 1.6% and nine in ten within 7%, soft ones worst, but no intensity was compared with a measurement."}, "notes": ["By symmetry, the optical modes are A1 + 3B1, seen in Raman spectra alone; 3B2 + 6E, seen in both Raman and infrared spectra; and 2A2, seen in neither.", "The lines are at their harmonic, transverse frequencies. Stability away from Γ wasn't calculated. Only some are described one by one, mostly the strongest. Intensities are areas, averaged over directions and for a mole of the formula as it's written. A relative one has the largest as 100. Brackets give the direction of the field that is absorbed. Only the main shares of the kinetic energy are given. A line with no motion named may still stretch bonds.", "The remaining notes are on the crystal's structure and ground state.", "r²SCAN puts Cu's and Ag's filled d levels too high, so such a compound's gap is typically 0.6 to 1.1 eV too narrow, and can close."], "caution": "Some of these results are doubtful; see the notes after them.", "structure": {"cell": {"a": 6.001, "c": 10.935}, "sites": [["Ag", "4a", 0, 0, 0], ["Al", "4b", 0, 0, 0.5], ["Se", "8d", 0.2875, 0.25, 0.125]], "relaxed_in": "r²SCAN", "starting_structure": "a measured one from the Crystallography Open Database"}, "values": {"infrared_active_lines": 9, "strongest_line_cm-1": 360, "its_intensity_km_per_mol": 360, "total_intensity_km_per_mol": 1030, "highest_polar_longitudinal_frequency_cm-1": 389, "lines": [{"frequency_cm-1": 28, "symmetry": "E (⊥ c)", "relative_intensity": 0, "raman_active": true, "kinetic_energy": "Ag 67%, Se 31%"}, {"frequency_cm-1": 92, "symmetry": "E (⊥ c)", "relative_intensity": 5, "raman_active": true, "kinetic_energy": "Ag 48%, Se 39%"}, {"frequency_cm-1": 148, "symmetry": "E (⊥ c)", "relative_intensity": 9, "raman_active": true, "kinetic_energy": "Se 71%, Ag 18%"}, {"frequency_cm-1": 152, "symmetry": "B2 (∥ c)", "relative_intensity": 10, "raman_active": true, "kinetic_energy": "Se 81%"}, {"frequency_cm-1": 332, "symmetry": "B2 (∥ c)", "relative_intensity": 87, "raman_active": true, "kinetic_energy": "Al 70%, Se 30%", "motion": "stretches Al–Se"}, {"frequency_cm-1": 339, "symmetry": "E (⊥ c)", "relative_intensity": 74, "raman_active": true, "kinetic_energy": "Al 75%, Se 25%", "motion": "stretches Al–Se"}, {"frequency_cm-1": 360, "symmetry": "E (⊥ c)", "relative_intensity": 100, "raman_active": true, "kinetic_energy": "Al 88%", "motion": "stretches Al–Se"}], "all_absorbing_lines_cm-1": [28, 61, 92, 148, 152, 152, 332, 339, 360], "their_relative_intensities": [0, 0, 5, 9, 2, 10, 87, 74, 100]}, "ground_state": {"method": "r²SCAN", "program": "dft", "energy_above_hull_meV_per_atom": 0, "magnetic_order": "none"}, "notes_on_the_results": {"notes": ["The second strongest line, at 332 cm⁻¹, is 87% as strong as the strongest, so a small error could make them change places.", "The Born charges, as means over directions and each element's atoms, are 1.14 for Ag, 2.57 for Al and −1.86 for Se."]}, "run_times": {"this_property": ["r²SCAN DFPT Γ-point phonons, permittivity and Born charges with their ground state (8 atoms, 75 k-points, 672-point k-mesh for the field's response in a reduced basis): 12 min on 16 vCPUs (Intel Xeon)."]}}